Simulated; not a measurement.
{"formula": "Rh2Pd13", "space_group": "P-1", "property": "magnetic ground state among collinear orders", "method": {"name": "r²SCAN", "program": "dft", "known_error": "On metals with no moment on V to Ni or in an f shell in our tests, it told rightly whether a magnet has a net moment or is an antiferromagnet in 4 of 7, gave moments to 7 of 18 that have no magnetic order, and made weak magnets' moments several times too large. Its competing phases and elements may have used any of our builds. Put on one zero, their energies agreed within 0.13 meV per atom in nine of ten, but about one magnetic run in fifty ended in another state."}, "notes": ["The moments are spins alone, and a site's is that within a sphere whose radius is about 0.4 of its atom's shortest bond.", "A label such as Pd1 counts that element's sites, in the structure's order.", "r²SCAN can give a metal moments that are too large, or that the real one lacks, and can choose the wrong order."], "caution": "Some of these results are doubtful; see the notes after them.", "structure": {"cell": {"a": 4.78, "b": 6.172, "c": 8.279, "alpha": 102.96, "beta": 106.63, "gamma": 97.37}, "sites": [["Rh", "2i", 0.4009, 0.8057, 0.5324], ["Pd", "1a", 0, 0, 0], ["Pd", "2i", 0.0043, 0.0029, 0.3353], ["Pd", "2i", 0.1972, 0.3998, 0.5984], ["Pd", "2i", 0.2001, 0.4007, 0.9336], ["Pd", "2i", 0.2079, 0.4032, 0.2701], ["Pd", "2i", 0.397, 0.8005, 0.8637], ["Pd", "2i", 0.4024, 0.8011, 0.2028]], "relaxed_in": "r²SCAN", "starting_structure": "a calculated one from the Alexandria database"}, "values": {"magnetic_order": "ferromagnetic", "kind_of_order_is_decided_in_this_method": true, "net_moment_μB_per_formula_unit": 8.49, "magnetisation_T": 0.44, "site_moments_μB": {"Rh": 1.42, "Pd1": 0.44, "Pd2": 0.49, "Pd3": 0.48, "Pd4": 0.43, "Pd5": 0.46, "Pd6": 0.45, "Pd7": 0.47}, "spin_polarisation_at_fermi_level_percent": -70, "list_of_orders": [{"order": "parallel spins", "energy_meV_per_magnetic_atom": 0}, {"order": "spins opposed in none of the Rh–Rh pairs at 2.69 Å, none at 3.97 Å and 1/6 at 7.31 Å", "energy_meV_per_magnetic_atom": 47}, {"order": "spins opposed in none of the Rh–Rh pairs at 2.69 Å, none at 3.97 Å and 1/3 at 7.31 Å", "energy_meV_per_magnetic_atom": 89}, {"order": "spins opposed in none of the Rh–Rh pairs at 2.69 Å, all at 3.97 Å and 2/3 at 7.31 Å", "energy_meV_per_magnetic_atom": 141}, {"order": "spins opposed in all of the Rh–Rh pairs at 2.69 Å, none at 3.97 Å and 2/3 at 7.31 Å (0.9 μB on Rh)", "energy_meV_per_magnetic_atom": 186}]}, "ground_state": {"method": "r²SCAN", "program": "dft", "energy_above_hull_meV_per_atom": 22}, "notes_on_the_results": {"notes": ["By their coarse meshes of k-points, the list's energies can be several meV off.", "The polarisation is averaged over about 0.1 eV, and is negative since it favours the minority spin.", "This is the lowest state found from 19 collinear starts. The list's distances and energies, per Rh, are from rougher runs with fewer k-points, on the structure relaxed from parallel spins. With the two compared states relaxed and with the full k-points, the best other state of short period (spins opposed in none of the pairs at 2.69 Å, none at 3.97 Å and 1/3 at 7.31 Å) lies 89 meV per Rh higher. An order that turns over less often, as with two layers up and two down, or unevenly, as with one spin in four, lies closer to parallel spins, at +47 meV per Rh in the rougher runs, but isn't counted as the best other state. The list leaves out further states, from +145 up.", "The ground state leaves out spin–orbit coupling, which is strong on Rh, and can change or remove the moments, and with them the order and any gap."]}}